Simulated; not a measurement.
{"formula": "Sc3NiRh2Ga3", "space_group": "P-62m", "property": "Bader charges", "method": {"name": "r²SCAN, with Bader's analysis of the density", "program": "our DFT code", "known_error": "In our tests on over 100 crystals, our DFT code's and VASP's mean charges of an element differed by 0.01 e in the median, and by about 0.3 e at most, in perchlorates, where our DFT code's match a calculation with all the electrons."}, "notes": ["A Bader charge is not an oxidation state: in a salt it's usually smaller, and in an alloy it also counts how the atoms share the space.", "Our own script averages the atoms' charges, and gives any maximum of the density on a bond between two like atoms of a non-metal or metalloid to those atoms.", "Electrons between the atoms, as in an electride, count as an atom's unless the density has a maximum there."], "values": {"mean_charges_e": {"Sc": 1.57, "Ni": -0.92, "Rh": -1.6, "Ga": -0.2}, "mean_basin_volumes_Å3": {"Sc": 10.6, "Ni": 15.9, "Rh": 23.2, "Ga": 17.1}}, "structure": {"cell": {"a": 7.041, "c": 3.392}, "sites": [["Sc", "3f", 0.4011, 0, 0], ["Ni", "1a", 0, 0, 0], ["Rh", "2d", "1/3", "2/3", 0.5], ["Ga", "3g", 0.7456, 0, 0.5]], "relaxed_in": "r²SCAN", "starting_structure": "a calculated one from the Open Quantum Materials Database"}, "ground_state": {"method": "r²SCAN", "program": "our DFT code", "energy_above_hull_meV_per_atom": 22, "magnetic_order": "none"}, "run_times": {"this_property": ["Our DFT code, r²SCAN single point with Bader charges (9 atoms, 735 k-points): 35 s on 4 vCPUs (AMD EPYC)."]}}